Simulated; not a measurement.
{"formula": "CrN", "space_group": "Fm-3m", "property": "the optical frequencies, with the atoms that move in each", "method": {"name": "lattice dynamics at Γ, starting from the crystal as relaxed in r²SCAN0", "program": "our DFT code", "run_in": "r²SCAN0", "as_run": ["Our DFT code calculated the vibrations at Γ from displacements in r²SCAN0, for the relaxed crystal, in its magnetic order and averaged over that order's domains. The force constants come from a coarser k-mesh than usual, on which soft polar vibrations come out too soft."], "in_general": "The harmonic frequencies at the zone centre of the primitive cell are calculated in the ground state's own method and magnetic order, for a metal or an insulator. They leave out the longitudinal shift, anharmonicity and the rest of the zone, so they can't show that a crystal is stable. Against 15 or more crystals' measurements, r²SCAN's and HSE06's highest frequency was typically 2 or 3% off, more if soft. Our DFT code gives the force constants, or VASP the forces on displaced atoms, from which our own scripts take them. The scripts impose the crystal's symmetry and the acoustic sum rule, and find the modes."}, "values": {"lowest_optical_vibration_at_Γ_in_cm⁻¹": 446, "highest_vibration_at_Γ_without_the_longitudinal_shift_in_cm⁻¹": 446}, "structure": {"cell": {"a": 4.146}, "sites": [["Cr", "4a", 0, 0, 0], ["N", "4b", 0.5, 0.5, 0.5]], "relaxed_in": "r²SCAN0", "starting_structure": "a measured one from the Crystallography Open Database"}, "notes_on_the_results": {"notes": ["Our DFT code calculated the vibrations at Γ from displacements in r²SCAN0, for the relaxed crystal, in its magnetic order and averaged over that order's domains. The force constants come from a coarser k-mesh than usual, on which soft polar vibrations come out too soft.", "Optical vibrations at Γ in cm⁻¹: 446 (×3). Its kinetic energy is 79% N and 21% Cr. In a polar crystal these are the transverse frequencies.", "Each element's frequency in cm⁻¹, if one of its atoms moved in every primitive cell, all in step, with the other atoms held, as a root mean square over sites and directions: Cr 206 and N 396. That leaves out the forces between an atom and its own copies, the nearest 2.9 Å away, so an atom that moved alone could be far faster. The root mean square of all the frequencies at Γ, with the three acoustic ones as zero, is 316 cm⁻¹."]}, "run_times": {"this_calculation": ["Our DFT code, r²SCAN0 finite-difference Γ-point phonons with their ground state (8 atoms, 64 k-points, spin-polarised): 5.2 min on 16 vCPUs (Intel Xeon)."]}}